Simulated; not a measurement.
{"formula": "Sc4CuGaO", "space_group": "Cmcm", "property": "optical response and colour of a metal", "method": {"name": "r²SCAN", "program": "dft", "known_error": "In our tests on 21 metals, its reflectance near 633 nm missed the measured one by 4 percentage points in the median, but by 19 to 28 in copper, TiN and AuAl₂, and in an earlier test by 38 in VN."}, "notes": ["The spectrum is that of independent particles, without local fields or spin–orbit coupling. The free electrons' damping isn't calculated, but taken as 0.1 eV. The transitions between bands are smeared by 0.1 eV, and their lifetimes, which would smooth peaks and dips, are left out.", "A reflectance is a flat surface's at normal incidence, and the colour is that of its mirror reflection in daylight. They and ε are means over polarisations. The film is free-standing and has that mean ε, and the sunlight is AM1.5G. The sphere is far smaller than the wavelength, and a value for a range is a mean over photon energy.", "The remaining notes are on the crystal's structure and ground state.", "r²SCAN binds monovalent Cu in oxides too weakly against divalent Cu and the metal, by about 0.1 eV for each Cu atom in our test against measurement. So it makes Cu₂O unstable against CuO and Cu, though the real one is stable.", "r²SCAN puts Cu's and Ag's filled d levels too high, so such a compound's gap is typically 0.6 to 1.1 eV too narrow, and can close."], "caution": "Some of these results are doubtful; see the notes after them.", "structure": {"cell": {"a": 6.096, "b": 13.363, "c": 6.093}, "sites": [["Sc", "4c", 0, 0.0649, 0.25], ["Sc", "4c", 0, 0.4216, 0.25], ["Sc", "8d", 0.25, 0.25, 0], ["Cu", "4c", 0, 0.876, 0.25], ["Ga", "4c", 0, 0.6212, 0.25], ["O", "4c", 0, 0.2513, 0.25]], "relaxed_in": "r²SCAN", "starting_structure": "a calculated one from the Alexandria database"}, "values": {"unscreened_plasma_energy_of_free_electrons_eV": null, "polarisation_of_plasmon_and_onset": "none, as they are those of the mean ε", "lowest_plasmon_eV": null, "interband_onset_eV": null, "reflectance_percent": {"450 nm": 49, "550 nm": 52, "633 nm": 55, "650 nm": 55}, "permittivity_at_633_nm": {"ε1": 0.45, "ε2": 21}, "interband_ε2": {"0.5 eV": 13, "0.75 eV": 25, "1 eV": 36, "1.25 eV": 34, "1.5 eV": 26, "2 eV": 20, "3 eV": 11, "5 eV": 7.0}, "colour_CIELAB": {"L*": 78, "a*": 0, "b*": 3, "C*": 3}, "sunlight_absorbed_by_an_opaque_piece_percent": 46, "daylight_through_a_10_nm_film_percent": 24, "width_of_hyperbolic_range_eV": 0.0, "absorption_of_a_small_sphere_in_water_um2_per_um3": {"400 to 700 nm": 17, "700 to 1350 nm": 4.1}, "mean_interband_ε2_from_800_to_2500_nm": 28}, "ground_state": {"method": "r²SCAN", "program": "dft", "energy_above_hull_meV_per_atom": 94, "magnetic_order": "none"}, "notes_on_the_results": {"notes": ["In this method it is a semimetal, whose few free carriers depend on how the Fermi level is smeared. Their plasma energy comes out about 0.6 eV (0.5 along a, 0.9 along b and 0.4 along c), which is too rough to count as a value, and the plasmon gets none either.", "Up to 8 eV, the mean ε₂ of the transitions between bands has a local peak of 36 at 1.0 eV. It is already over 1 at 0.3 eV, the lowest energy that is looked at, so no onset is given.", "At 633 nm, by axis, ε is 3.2 + 21i along a, −5.9 + 19i along b and 4.0 + 22i along c. Depending on the polarisation, it reflects 52% along a, 60% along b and 52% along c, a contrast of 8 points.", "The absorption of a small sphere of it in water has no strong, clear peak between 0.5 and 5 eV, but rises to 70 μm² per μm³ by 5 eV. The sphere's plasmon needs ε₁ near −3.5 and a small ε₂.", "From 1.66 eV to 2.34 eV, ε₁ is negative for one polarisation and positive for another, and that is the widest of several such stretches. But to count as hyperbolic it has to be larger in size than ε₂ in both, and no such range is 0.05 eV wide. Within that stretch it comes nearest at 1.83 eV, where ε is 5.5 + 22i along a, −7.2 + 25i along b and 6.7 + 23i along c."]}, "run_times": {"this_property": ["r²SCAN single point with independent-particle optics (14 atoms, 256 k-points, 196 bands, k·p interpolation between the k-points): 4.3 min on 4 vCPUs (Intel Xeon)."]}}